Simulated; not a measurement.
{"material": "amorphous Sb₂₄S₂₈Te₂₆Se₂₂", "nominal_atomic_percent": {"S": 28.0, "Sb": 24.0, "Se": 22.0, "Te": 26.0}, "how_its_cells_were_made": "A learned potential (a NEP) cooled 6 melts of about 100 atoms (starting temperature 1200 K) at 0.7 K/ps, under 0.3 GPa, and another, PET-MAD, annealed them. VASP, in r²SCAN+rVV10 without spin, then relaxed each glass's atoms and volume at 0 K. The melts were cooled under a load, which was chosen to bring six trial glasses near their measured densities. So fast a quench leaves more disorder than a real glass has, and the composition may really crystallise or unmix.", "cell": "Number 4 of 6. One cell's values scatter about the glass's.", "atoms_in_the_cell": {"S": 28, "Sb": 24, "Se": 22, "Te": 26}, "structure": {"method": "A learned potential's quench, last relaxed in r²SCAN+rVV10 by our DFT code.", "cubic_cell_side_angstrom": 14.421, "positions_angstrom": {"S": [[2.6, 9.32, 10.31], [1.96, 12.62, 4.44], [3.55, 3.15, 8.55], [14.32, 10.13, 2.49], [11.86, 0.13, 9.31], [0.78, 9.53, 6.62], [0.28, 12.34, 9.63], [8.72, 4.81, 1.37], [6.42, 5.04, 6.74], [10.47, 6.98, 10.9], [10.96, 7.34, 3.79], [6.53, 12.23, 3.03], [8.59, 0.28, 2.6], [4.69, 10.13, 5.07], [12.22, 7.49, 7.07], [9.34, 12.0, 12.25], [1.34, 0.6, 7.0], [4.68, 3.81, 2.8], [5.31, 4.09, 13.93], [9.74, 3.18, 4.46], [12.2, 1.09, 3.63], [2.89, 0.18, 10.32], [3.16, 7.08, 7.41], [7.08, 11.04, 6.79], [5.37, 7.2, 2.7], [14.39, 3.4, 10.64], [8.08, 9.13, 4.04], [14.4, 0.22, 12.35]], "Sb": [[12.96, 3.42, 4.25], [2.37, 10.12, 4.14], [0.05, 1.52, 1.36], [3.65, 0.61, 7.91], [1.63, 8.62, 1.08], [2.84, 11.94, 10.26], [9.09, 11.36, 3.95], [11.74, 12.34, 11.9], [0.85, 12.5, 6.96], [13.44, 2.44, 12.69], [6.21, 2.51, 1.32], [5.81, 12.63, 5.38], [10.31, 1.96, 2.28], [11.04, 8.3, 1.58], [0.32, 0.43, 9.87], [8.73, 13.47, 0.35], [5.98, 9.67, 2.86], [8.43, 12.44, 8.29], [2.51, 4.44, 1.69], [4.1, 4.17, 6.4], [13.06, 8.3, 4.89], [9.56, 9.36, 11.73], [14.29, 12.55, 3.0], [14.06, 8.5, 8.46]], "Se": [[10.24, 10.88, 1.65], [6.49, 7.07, 12.22], [1.87, 2.67, 14.24], [12.91, 11.1, 14.0], [3.38, 12.02, 7.62], [13.33, 2.72, 7.08], [1.24, 13.6, 1.13], [7.86, 9.64, 9.68], [12.43, 4.17, 1.53], [0.2, 6.07, 4.37], [3.37, 10.49, 1.62], [1.03, 2.56, 3.58], [2.26, 11.95, 12.86], [5.47, 11.85, 10.91], [8.23, 4.19, 9.75], [11.72, 10.05, 10.52], [4.51, 0.61, 1.47], [11.18, 14.39, 0.04], [5.39, 2.03, 5.46], [11.62, 10.93, 4.85], [7.4, 0.77, 13.25], [3.31, 6.54, 14.27]], "Te": [[0.5, 10.09, 12.84], [7.19, 1.89, 7.34], [6.3, 13.97, 9.61], [1.28, 6.12, 8.59], [7.98, 4.65, 3.69], [9.06, 5.29, 11.86], [6.52, 7.45, 6.5], [8.79, 8.01, 7.9], [14.11, 6.07, 1.75], [2.08, 6.15, 12.09], [11.46, 11.4, 7.33], [10.6, 1.53, 12.3], [5.23, 13.87, 13.69], [8.43, 14.25, 5.97], [3.08, 7.06, 3.54], [5.03, 9.26, 13.03], [12.17, 14.17, 6.96], [12.73, 5.26, 10.51], [13.83, 6.67, 12.94], [5.05, 5.85, 10.53], [7.14, 10.06, 0.09], [4.44, 8.63, 8.91], [11.38, 4.05, 7.93], [9.92, 2.11, 9.45], [8.46, 7.19, 0.75], [4.67, 3.25, 11.82]]}}, "density": {"method": "The volume that VASP's r²SCAN+rVV10 gave after the learned potential's quench.", "known_error": "It was about 4% under the measured density in 32 chalcogenide glasses and films.", "g_per_cm3": 4.91}, "thermal_conductivity": {"method": "Calculated by the harmonic theory of Allen and Feldman, in r²SCAN+rVV10 without spin, by our plane-wave PAW DFT code. That relaxed the cell's atoms again at its volume, to 0.003 eV/Å, and found its force constants by perturbation theory, at 300 eV and Γ. They were interpolated to 4×4×4 wavevectors. The long-ranged forces of the Born charges are left out in this cell, where the filled and empty levels at that k-point, which may be a defect's, lie within 0.5 eV, and the levels there are smeared by 0.05 eV. A mode's diffusivity sums its couplings to the others by the heat flux, and we gave that sum's delta function a Gaussian's standard deviation of 0.35 meV, which is four spacings of the lower half of the modes. The modes have Bose–Einstein statistics, and the structure is frozen at every temperature. Anharmonicity, the long free paths of sound waves, any electrons' heat and a film's interfaces are left out.", "known_error": "It usually reads low, and it failed its check on changes. For about 35 chalcogenide glasses and films at room temperature, it gave a median of about 0.75 of the measured value, and 0.6 to 1.15 for eight in ten. Most bulk selenides read about 0.7, as did Ge₂Sb₂Te₅, the best-measured film, while one laboratory's films and two Te-rich glasses mostly read high. It followed the changes among bulk Ge–Ga–Se glasses, but among like tellurides it did worse than assuming none. Other temperatures are unchecked, and many such glasses soften or crystallise below 600 K.", "cautions": ["Some of these results are doubtful; see the notes after them."], "at_300_k_w_per_m_k": 0.176, "along_x_y_and_z_at_300_k_w_per_m_k": [0.167, 0.2, 0.16], "by_temperature_w_per_m_k": {"100 K": 0.16, "150 K": 0.169, "200 K": 0.173, "250 K": 0.175, "300 K": 0.176, "400 K": 0.177, "500 K": 0.178, "600 K": 0.178}, "notes_on_the_results": {"cautions": ["In this cell, some interpolated modes away from Γ are imaginary, and are left out."]}}, "run_times": ["r²SCAN+rVV10 relaxation, perturbation theory and Allen–Feldman sums in our DFT code (100 atoms): 846 s on 16 vCPUs (AMD EPYC)."]}